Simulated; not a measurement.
{"formula": "GaSe", "space_group": "R3m", "property": "Seebeck coefficient against doping and temperature", "of": {"carriers": "electrons"}, "method": {"name": "Boltzmann equation at a constant relaxation time, on r²SCAN's bands with spin–orbit coupling and without rVV10", "program": "The DFT code and BoltzTraP2 26.3.1", "known_error": "In our only tests with gaps over 1 eV in r²SCAN, on three oxides and TiCoSb, whose gaps reach 2.2 eV, it fell short of all 14 measured coefficients, typically by a third. Our checks add no k-points between the lines that a note describes, so a value can occasionally be off by several times what they show, above all where many bands cross near an edge, as in a supercell."}, "notes": ["Each mass is that of one parabolic band with as many electrons and the same conductivity or Seebeck coefficient.", "The values without an axis are for grains of all orientations side by side.", "While one sign of carrier conducts, the coefficient depends on how the relaxation time changes with energy, and not on its length. The second set of values has scattering in proportion to the density of states, which in doped crystals missed measurements by more, nearly always falling short, and sometimes had the wrong sign.", "The highest power factor is sought among the dopings of 10¹⁷ to 10²¹ per cm³ that give the coefficient the carriers' own sign, and leave the Fermi level within 0.5 eV of the gap.", "Doping only moves the Fermi level in the static crystal's bands, which is crude at 10²¹ per cm³. Phonon drag and polarons are left out, and whether the crystal can be so doped or so heated isn't calculated.", "The remaining notes are on the crystal's structure and ground state.", "The gap in r²SCAN+rVV10 is typically 20 to 30% too narrow, by our tests."], "values": {"net_doping_per_cm3": [1e+18, 1e+19, 1e+20, 1e+21], "seebeck_coefficient_microvolt_per_K": {"300 K": [-452, -284, -152, -45], "600 K": [-616, -420, -238, -87], "900 K": [-683, -485, -292, -123]}, "seebeck_coefficient_with_scattering_by_density_of_states_microvolt_per_K": {"300 K": [-255, -83, -39, -31], "600 K": [-431, -240, -102, -53], "900 K": [-535, -340, -170, -71]}, "seebeck_coefficient_by_axis_microvolt_per_K": {"a": {"300 K": [-453, -285, -154, -51], "600 K": [-622, -426, -244, -93], "900 K": [-691, -493, -300, -130]}, "c": {"300 K": [-450, -282, -147, -28], "600 K": [-602, -406, -222, -64], "900 K": [-660, -463, -270, -98]}}, "conductivity_over_relaxation_time_1e18_per_ohm_m_s": {"300 K": [0.11, 1.0, 8.5, 66], "600 K": [0.082, 0.82, 7.7, 64], "900 K": [0.072, 0.72, 7.0, 61]}, "conductivity_over_relaxation_time_by_axis_1e18_per_ohm_m_s": {"a": {"300 K": [0.11, 1.1, 9.0, 76], "600 K": [0.088, 0.88, 8.4, 74], "900 K": [0.08, 0.8, 7.8, 71]}, "c": {"300 K": [0.099, 0.91, 7.6, 47], "600 K": [0.07, 0.69, 6.4, 43], "900 K": [0.057, 0.56, 5.4, 39]}}, "undoped_seebeck_coefficient_microvolt_per_K": {"600 K": -200, "900 K": -145}, "undoped_seebeck_coefficient_with_scattering_by_density_of_states_microvolt_per_K": {"600 K": -146, "900 K": 145}, "undoped_seebeck_coefficient_by_axis_microvolt_per_K": {"a": {"600 K": -974, "900 K": -679}, "c": {"600 K": 523, "900 K": 394}}, "undoped_conductivity_over_relaxation_time_1e18_per_ohm_m_s": {"600 K": 5.3e-06, "900 K": 0.0012}, "undoped_conductivity_over_relaxation_time_by_axis_1e18_per_ohm_m_s": {"a": {"600 K": 3.8e-06, "900 K": 0.00087}, "c": {"600 K": 8.2e-06, "900 K": 0.0017}}, "undoped_carriers_of_each_sign_per_cm3": {"600 K": 35000000000000.0, "900 K": 8800000000000000.0}, "fermi_level_above_the_conduction_band_bottom_eV": {"300 K": [-0.04, 0.03, 0.11, 0.28], "600 K": [-0.19, -0.07, 0.06, 0.27], "900 K": [-0.37, -0.19, 0.0, 0.25]}, "conductivity_mass_in_electron_masses": {"300 K": [0.26, 0.28, 0.33, 0.43], "600 K": [0.34, 0.35, 0.36, 0.44], "900 K": [0.39, 0.39, 0.4, 0.46]}, "seebeck_mass_in_electron_masses": {"300 K": [0.72, 0.9, 1.3, 1.5], "600 K": [1.3, 1.3, 1.4, 1.5], "900 K": [1.4, 1.5, 1.5, 1.6]}, "highest_power_factor_over_relaxation_time_1e10_W_per_m_K2_s": {"300 K": 21, "600 K": 57, "900 K": 94}, "doping_at_that_power_factor_per_cm3": {"300 K": 2e+20, "600 K": 4e+20, "900 K": 7e+20}, "seebeck_coefficient_at_that_power_factor_microvolt_per_K": {"300 K": -110, "600 K": -142, "900 K": -150}, "gap_of_these_bands_eV": 1.44}, "structure": {"cell": {"a": 3.755, "c": 24.095}, "sites": [["Ga", "3a", 0, 0, 0], ["Ga", "3a", 0, 0, 0.1009], ["Se", "3a", 0, 0, 0.2853], ["Se", "3a", 0, 0, 0.4823]], "relaxed_in": "r²SCAN+rVV10", "starting_structure": "a calculated one from the Materials Project"}, "ground_state": {"method": "r²SCAN+rVV10", "program": "dft", "energy_above_hull_meV_per_atom": 0, "magnetic_order": "none"}, "notes_on_the_results": {"notes": ["The bands have a gap of 1.44 eV, against a gap of 1.46 eV without spin–orbit coupling.", "Within 0.3 eV of their bottom, the conduction bands have minima at the zone-boundary point k = (0, 0, 1.5) (one valley), at the zone-boundary point k = (0, 0.5, 1) (3 valleys, 0.05 eV higher) and at the zone-boundary point k = (0.5, 0, 0.5) (3 valleys, 0.10 eV higher). Here k is in the reciprocal axes of the conventional cell. Valleys with a barrier of under 15 meV between them count as one. Where two bands cross, the interpolation can make the crossing look like a valley.", "The sums count the calculated bands' states within 1.2 eV of the band edges, with BoltzTraP2's limit on the Fermi function's argument (fd._FD_XMAX) set to 60. For the second set, our script finds the mean squared velocity at each energy in bins of 0.005 meV, on up to eight randomly shifted k-meshes.", "BoltzTraP2 interpolated the bands from 1,138 k-points that symmetry leaves distinct, and misses further points near the edges by about 1 meV. The crystal's lattice planes lie up to 8.0 Å apart, so each k-point near a band edge was put on a line of 16 across the zone, at right angles to those planes. As a check, the sums were repeated with lines of half as many, and with a Fourier series that is smoother from one line to the next, each time with other random shifts. That changes the given tables of Seebeck coefficients and conductivities by 5% or less, with a coefficient's size taken as at least 86 μV/K and at most 500.", "The undoped values hang on the gap, and the coefficient above all on the assumption that electrons and holes have the same relaxation time. At 900 K the two sets disagree even in its sign, so the bands alone don't settle it. At 600 and 900 K they hold only for a perfect crystal, since a real one's defects can outnumber so few carriers. At 300 K so few carriers cross the gap that they aren't given."]}, "run_times": {"this_property": ["r²SCAN single point, 2 runs (4 atoms): 2 s (100 k-points) and 12 s (400 k-points) on 4 vCPUs.", "r²SCAN single point with band energies, 3 runs (4 atoms, 100 k-points): from 3 s (bands at 12 k-points) to 10 s (bands at 25 k-points) on 4 vCPUs, summing to 19 s.", "r²SCAN+SOC single point with band energies, 6 runs (4 atoms, 100 k-points): from 32 s (bands at 34 k-points) to 3.6 min (bands at 197 k-points) on 4 vCPUs, summing to 8.5 min.", "r²SCAN+SOC single point with band energies, 2 runs (4 atoms, 100 k-points): 17 s (bands at 134 k-points) and 21 s (bands at 174 k-points) on 16 vCPUs (AMD EPYC).", "BoltzTraP2, band interpolation and Boltzmann transport, 3 runs (4 atoms, 8 bands): from 39 s to 71 s (both of those: 1,138 irreducible k-points) on 4 vCPUs (AMD EPYC), summing to 2.6 min.", "BoltzTraP2, band interpolation and search for valleys (4 atoms, 8 bands, 356 irreducible k-points): 25 s on 4 vCPUs (AMD EPYC).", "Together these used 58 vCPU-minutes."]}}